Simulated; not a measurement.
{"formula": "SrCrSn2F8", "space_group": "Pmmm", "property": "effective masses", "method": {"name": "r²SCAN+U without spin–orbit coupling or phonons, as the bare bands' conductivity masses, averaged over each edge's carriers at 300 K", "program": "The DFT code and BoltzTraP2 26.3.1"}, "notes": ["A carrier's mass is the harmonic mean over directions.", "The distance to the next band is the least at one k-point, among the states within 0.1 eV of the edge.", "The moments are held in their order, which a real crystal may have lost at 300 K. Another order, even of nearly the same energy, can halve or double a heavy mass.", "Values are capped at 50 mₑ. A heavier mass is only rough, and the interpolation's noise can make it far too light.", "These masses can depend strongly on the U, and with the same U two codes differed by a quarter in one of our tests. Real carriers in such a crystal may hop as small polarons, which are left out.", "The remaining notes are on the crystal's structure and ground state.", "In our tests on five chlorides and bromides, the gap in r²SCAN with a U was up to 1.5 eV too narrow. We have tested no fluoride, whose gap may be several eV too narrow.", "r²SCAN+U can choose the wrong magnetic order, or give one to a crystal that really has none."], "caution": "Some of these results are doubtful; see the notes after them.", "values": {"electron_mass_mₑ": 3.4, "electron_masses_by_direction_mₑ": {"along a": 1.5, "along c": 8.0, "along b": 12}, "electron_density_of_states_mass_mₑ": 4.3, "effective_density_of_conduction_states_at_300_K_per_cm3": 2.2e+20, "distance_to_the_next_conduction_band_of_its_spin_eV": 0.23, "hole_mass_mₑ": "over 50", "hole_masses_by_direction_mₑ": {"along a": 33, "along b": "over 50", "along c": "over 50"}, "hole_density_of_states_mass_mₑ": 22, "effective_density_of_valence_states_at_300_K_per_cm3": 2.5e+21, "distance_to_the_next_valence_band_of_its_spin_eV": 0.37}, "structure": {"cell": {"a": 4.204, "b": 5.723, "c": 7.673}, "sites": [["Sr", "1a", 0, 0, 0], ["Cr", "1c", 0, 0, 0.5], ["Sn", "2t", 0.5, 0.5, 0.2668], ["F", "2o", 0.5, 0.2312, 0], ["F", "2p", 0.5, 0.2568, 0.5], ["F", "4u", 0, 0.2297, 0.2915]], "relaxed_in": "r²SCAN+U (U = 1 eV on Cr)", "starting_structure": "a calculated one from the Alexandria database"}, "ground_state": {"method": "r²SCAN+U", "program": "dft", "energy_above_hull_meV_per_atom": 163, "magnetic_order": "antiferromagnetic"}, "notes_on_the_results": {"notes": ["Holes: 32.8 mₑ along a, 320 along b and 530 along c, with a harmonic mean of 85. Their density-of-states mass, with all bands and valleys, is 21.7 mₑ. At the edge's own wavevector, the next band of its spin lies 0.53 eV lower. Among the states within 0.1 eV of the edge, that vertical distance falls to about 0.37 eV.", "The magnetic cell is twice as large as the crystal's primitive cell. That folds the bands, so the next band can be the same one, brought from another wavevector."], "on_the_method": {"known_error": "We have no test on magnets or on bands as narrow as its electrons' and holes', whose masses depend strongly on the functional and the U, and whose real carriers often hop as small polarons."}}, "run_times": {"this_property": ["r²SCAN+U single point with band energies, 5 runs (24 atoms, 112 k-points, spin-polarised): from 14 s (bands at 1 k-point) to 1.7 min (bands at 320 k-points) on 16 vCPUs (AMD EPYC), summing to 4.4 min.", "BoltzTraP2, band interpolation and Boltzmann transport (24 atoms, 8 bands, 114 irreducible k-points): 3 s on 4 vCPUs (Intel Xeon).", "Together these used 71 vCPU-minutes."]}}